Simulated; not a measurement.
{"step": "Mo(CH2CHCH2)Cp(CO)2* + H* → MoCp(CO)2* + CH3CHCH2*", "abbreviations": {"Cp": "cyclopentadienyl, C5H5"}, "face": "Mo(111)", "about": "Part of a network of reactions for the thermal atomic layer deposition of Mo on itself. The slab was cut from the crystal at rev-vdW-DF2's lattice (a = 3.149 Å), and is 9.7 Å thick, with its lowest 50% of atoms held. In rev-vdW-DF2 its surface energy is 8% above that of the lowest face that was tried, (110). In rev-vdW-DF2's tests of this slab with Cl, CO and an adatom, a finer k-mesh than the energies' moved an energy of adsorption by up to 0.03 eV (1.5%), a wider cell (where the site was the same) by 0.010 eV (0.6%), and more held layers by 0.06 eV (3.7%), where the percentages are of those energies' mean size.", "method": "Plane-wave PAW DFT in our DFT code. rev-vdW-DF2 made the structures and vibrations, from starts that learned potentials proposed, and r²SCAN+rVV10, optB88-vdW and RPBE are single points on those structures. optB88-vdW is close kin to rev-vdW-DF2, so their agreement shows little, and RPBE has no dispersion, so it binds large fragments too weakly. A star marks what is adsorbed. Each fragment is alone in its cell on a clean face, where a film that grows is crowded and rough. Energies are electronic, with no zero-point energy unless they say so. The slab is Mo108, with its lowest 54 atoms held, in a cell of 1.55 nm² by 27.5 Å, with a dipole correction. Its k-mesh is 2×2 shifted for structures and 2×2 shifted for energies, which are extrapolated from a Gaussian smearing of 0.2 eV. Each energy had a search for lower electronic states. rev-vdW-DF2's also tested for a magnet, and the other methods have spin only where it found one. Wavenumbers are with the slab held still, so by the reduced mass the stretch of a bond to one of its atoms is too low, by up to about half where that atom is much the lighter. Reactants and products are each at their lowest found, and apart, from runs that aren't among those timed here. For a metal complex that any cycle doses, a whole silane, H2, O2, O3 and N2O, that is only among the forms in which it lands from the gas. Atoms count as bonded within 1.22 times the sum of their covalent radii plus 0.1 Å, and hollows of different stacking aren't told apart.", "search": "The learned potential PET-MAD began 64 scans, and refined the lowest. Another learned potential climbed from 32 copies of the lowest tops. A second search began from a low pose of Mo(CH2CHCH2)Cp(CO)2* that DFT had relaxed. DFT tried 3 of the lowest paths, and a lower one may exist. Moves between sites and conformers are taken to be faster than the step. One calculator jumped between all these structures, which is the likely cause of any warning on its trajectory's energy.", "known_errors": ["Against 15 barriers of small molecules on Ru, Rh, Ir and NiAl, derived from measurements (three are those of functionals that match molecular beams, one of them RPBE), the mean absolute error was 0.41 eV (46% of the mean size) in rev-vdW-DF2, 0.50 (55%) in r²SCAN+rVV10, 0.35 (39%) in optB88-vdW and 0.16 (18%) in RPBE. On average rev-vdW-DF2 put the 7 from the gas 0.56 eV (77%) too low, the 5 splittings on the surface 0.29 eV (31%) too low and the 3 recombinations 0.28 eV (22%) too high. In rev-vdW-DF2, 29 differences between them of over 0.2 eV (0.87 on average) were 58% off, and 86% had the right sign. So rev-vdW-DF2 missed our pass mark (0.2 eV and 25%, with differences under 50% off and 85% right in sign). RPBE met it. Trends between faces are barely tested. No measured case had a halogen, a precursor or a large ligand, or was on Mo or a silicide.", "In all 26 whole reactions that were checked against tabulated enthalpies (of metal halides, carbonyls and RuO₄), all four methods put the way from the gaseous precursor to the film too far uphill, by a mean 1.6 to 1.9 eV a molecule (47% to 57% of the mean size). Their spread doesn't show this error, and how it's shared among the steps is unknown.", "A random 162 steps were searched again on PET-MAD alone, about three times as hard and from another seed. In rev-vdW-DF2 its top was over 0.1 eV lower (about 14% of a typical barrier) in 24, and that much higher in 11. Only 10 of the lower ones were converged saddles that lead to the products, and those were at most 0.5 eV lower.", "As a test of the program alone, VASP made r²SCAN+rVV10 single points on the same structures for 1099 steps of smaller fragments without spin. Its barriers differed from our DFT code's by a mean 0.004 eV (0.6% of their mean size), and by at most 0.03."], "outcome": "The top is a saddle that was converged on DFT's forces, with a negative curvature along its mode. DFT relaxations from its two sides gave the structures before and after it. Those could stop at 0.05 eV/Å, so either may be a shelf and no true minimum. It's the highest point of a path of several stages, not all of which DFT followed.", "top_above_the_reactants_eV": {"rev-vdW-DF2": 1.38, "r²SCAN+rVV10": 1.48, "optB88-vdW": 1.3, "RPBE": 1.2, "range": "0.28 eV, 21% of their mean size (0.18 eV without RPBE)"}, "reaction_energy_eV": {"rev-vdW-DF2": -0.26, "r²SCAN+rVV10": -0.25, "optB88-vdW": -0.17, "RPBE": -0.07, "range": "0.19 eV, 101% of their mean size (0.09 eV without RPBE)", "signs": "agree"}, "rates": {"about": "By transition-state theory, at kT/h over the highest in free energy of the top and the two sides, with no tunnelling, diffusion or count of equivalent paths. Where two fragments meet, a constant is per site, and is to be multiplied by both coverages. The adsorbate's atoms vibrate harmonically on a rigid slab, with imaginary modes and those under 50 cm⁻¹ raised to that, which understates the entropy of what is loosely bound.", "°C": [200, 300, 400], "forward": {"rev-vdW-DF2_zero_point_change_to_the_top_eV": 0.15, "rev-vdW-DF2_prefactor_over_the_top_at_300_°C_per_s": "5.2e+12", "log10_rate_constant_per_s": {"rev-vdW-DF2": [-3.6, -0.7, 1.2], "r²SCAN+rVV10": [-4.6, -1.6, 0.5], "optB88-vdW": [-2.7, 0.0, 1.9], "RPBE": [-1.6, 0.9, 2.6], "range": [3.0, 2.5, 2.1], "range_without_RPBE": [1.9, 1.6, 1.4]}}, "backward": {"rev-vdW-DF2_zero_point_change_to_the_top_eV": 0.14, "rev-vdW-DF2_prefactor_over_the_top_at_300_°C_per_s": "2.6e+13", "log10_rate_constant_per_s": {"rev-vdW-DF2": [-5.5, -2.2, 0.1], "r²SCAN+rVV10": [-6.5, -3.0, -0.6], "optB88-vdW": [-3.7, -0.7, 1.4], "RPBE": [-1.5, 1.1, 2.9], "range": [5.0, 4.1, 3.5], "range_without_RPBE": [2.8, 2.3, 2.0]}}}, "in_rev-vdW-DF2": {"apart": {"Mo(CH2CHCH2)Cp(CO)2*": "Mo to 4 Mo; C to 1 Mo; C to 2 Mo (×3); C to 4 Mo; O to 2 Mo; O to 1 Mo", "H*": "H to 2 Mo", "MoCp(CO)2*": "Mo to 7 Mo; C to 1 Mo (×2); C to 2 Mo (×4); O to 2 Mo (×2)", "CH3CHCH2*": "C to 2 Mo (×2); H to 1 Mo"}, "along_the_path": {"before": {"eV_against_the_top_on_the_structures_mesh": -0.56, "parting_Mo1–C2_Å": 2.34, "forming_C7–H24_Å": 1.12, "bonded": "Mo to 3 Mo; C to 1 Mo (×2); H to 1 Mo; C to 2 Mo (×2); C to 4 Mo; O to 2 Mo; O to 1 Mo"}, "top": {"eV_against_the_top_on_the_structures_mesh": 0.0, "parting_Mo1–C2_Å": 3.17, "forming_C7–H24_Å": 1.13, "bonded": "Mo to 4 Mo; C to 1 Mo (×2); C to 2 Mo (×2); C to 4 Mo; O to 2 Mo; O to 1 Mo"}, "after": {"eV_against_the_top_on_the_structures_mesh": -0.58, "parting_Mo1–C2_Å": 4.3, "forming_C7–H24_Å": 1.12, "bonded": "Mo to 4 Mo; C to 3 Mo (×3); H to 1 Mo (×2); C to 4 Mo; O to 2 Mo; O to 1 Mo"}}, "at_the_top": {"bonds_to_the_slab_Å": {"Mo1–Mo(s)": [2.74, 2.84, 2.99, 3.3], "C2–Mo(s)": [2.09], "C5–Mo(s)": [2.44, 2.49], "C7–Mo(s)": [2.54], "C20–Mo(s)": [2.19, 2.23, 2.25, 2.6], "O21–Mo(s)": [2.13, 2.17], "C22–Mo(s)": [2.13, 2.38], "O23–Mo(s)": [2.08]}, "own_bonds_Å": {"C2–C5": 1.5, "C5–C7": 1.52, "Mo1–C10": 2.42, "Mo1–C12": 2.36, "C10–C12": 1.43, "Mo1–C14": 2.34, "C12–C14": 1.42, "Mo1–C16": 2.36, "C14–C16": 1.43, "Mo1–C18": 2.42, "C10–C18": 1.41, "C16–C18": 1.43, "Mo1–C20": 2.07, "C20–O21": 1.39, "Mo1–C22": 2.01, "C22–O23": 1.28}, "bader_charge_e": -2.46, "bader_charges_e": {"Mo1": 1.03, "C2": -0.35, "C5": -0.28, "C7": -0.07, "C10": -0.11, "C12": -0.12, "C14": -0.1, "C16": -0.14, "C18": -0.12, "C20": -0.38, "O21": -1.07, "C22": 0.07, "O23": -1.12}, "work_function_eV": {"clean": 4.27, "with_it": 3.81}, "d_band_centre_of_the_bonded_atoms_when_clean_eV": -0.15, "largest_move_of_a_slab_atom_Å": 0.32, "wavenumbers_cm-1": "230i 48 59 78 93 98 131 151 157 163 235 259 282 301 315 322 343 346 357 370 385 407 442 456 479 517 553 581 591 634 790 801 809 816 823 827 842 880 896 903 910 950 1000 1004 1010 1032 1050 1055 1111 1118 1246 1265 1277 1285 1353 1358 1360 1415 1425 1446 1458 2647 2741 2755 2905 2919 3077 3124 3138 3155 3159 3168", "structure_Å": "Mo1 0.00 0.00 1.80; C2 1.99 -2.43 2.22; H3 2.25 -3.50 2.00; H4 1.56 -2.37 3.22; C5 3.10 -1.51 1.79; H6 2.94 -0.49 2.19; C7 4.47 -2.00 2.22; H8 5.28 -1.24 2.03; H9 4.54 -2.18 3.31; C10 0.95 1.21 3.66; H11 1.84 1.83 3.55; C12 -0.39 1.64 3.45; H13 -0.71 2.64 3.17; C14 -1.25 0.53 3.71; H15 -2.33 0.53 3.64; C16 -0.43 -0.59 4.05; H17 -0.79 -1.59 4.27; C18 0.93 -0.15 4.04; H19 1.80 -0.74 4.28; C20 0.91 1.51 0.71; O21 1.78 2.45 1.24; C22 -1.81 -0.70 1.30; O23 -2.84 -1.16 1.92; H24 4.71 -3.01 1.78; Mo(s) 1.18 0.45 -1.25; Mo(s) -1.04 -0.93 -0.68; Mo(s) -1.22 1.76 0.09; Mo(s) 1.33 -2.19 0.25; Mo(s) 3.43 -0.86 -0.59; Mo(s) 5.75 -2.15 0.04; Mo(s) 1.11 3.19 -0.69; Mo(s) 3.41 1.79 0.04; Mo(s) -3.37 -2.07 0.12"}}, "notes": ["Whatever has over nine atoms other than H is in a wider cell than the rest. Each energy is taken against its own cell's clean slab."], "run_times": ["a search for a fragment's poses with the learned potential PET-MAD (131 atoms): 2,423 s on 16 vCPUs (AMD EPYC).", "a search for a step's saddles with the learned potential PET-MAD, 2 runs (132 atoms): 5,843 to 7,163 s each on 16 vCPUs (Intel Xeon).", "rev-vdW-DF2 search for a saddle and its ends in our DFT code, with the learned potential PET-MAD choosing the steps, 2 runs (132 atoms): 11,283 to 18,342 s each on 16 vCPUs (AMD EPYC).", "rev-vdW-DF2 relaxation of a slab in our DFT code (108 atoms): 110 s on 16 vCPUs (AMD EPYC).", "rev-vdW-DF2 single point on a slab in our DFT code, with a search for lower electronic states, 3 runs (108 to 132 atoms): 54 to 880 s each on 16 vCPUs (AMD EPYC, Intel Xeon).", "r²SCAN+rVV10 single point on a slab in our DFT code, with a search for lower electronic states, 2 runs (108 to 132 atoms): 330 to 605 s each on 16 vCPUs (AMD EPYC, Intel Xeon).", "optB88-vdW single point on a slab in our DFT code, with a search for lower electronic states, 2 runs (108 to 132 atoms): 64 to 212 s each on 16 vCPUs (AMD EPYC, Intel Xeon).", "RPBE single point on a slab in our DFT code, with a search for lower electronic states, 2 runs (108 to 132 atoms): 70 to 98 s each on 16 vCPUs (AMD EPYC, Intel Xeon).", "searches for saddles and their ends with a learned potential, and not DFT (132 atoms): 26 s on one shared H100.", "rev-vdW-DF2 relaxation of a held top in our DFT code, with the learned potential PET-MAD choosing the steps (132 atoms): 325 s on 16 vCPUs (AMD EPYC).", "rev-vdW-DF2 force constants of an adsorbate by finite differences in our DFT code, 4 runs (132 atoms): 1,433 to 2,038 s each on 16 vCPUs (AMD EPYC)."]}